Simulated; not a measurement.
{"formula": "Rb8Br5Cl3", "space_group": "R-3m", "property": "refractive index and optical absorption", "method": {"name": "r²SCAN+rVV10 by independent particles, moved to HSE06's gap, without excitons, local fields, phonons or spin–orbit coupling", "program": "dft", "known_error": "In our tests on 54 crystals with direct gaps over 1.2 eV, it missed the refractive index measured below the gap by 3% on average, while Abbe numbers were about a quarter too high, and absorption near the edge was often only half the measured."}, "notes": ["The onsets rest on HSE06's gap, which is too narrow in such halides, and leave out excitons, which lower a real edge and so take back part of that error. In our tests on five, that gap lay from 1.5 eV under the measured edge of absorption to 0.3 above it.", "The remaining notes are on the crystal's structure and ground state.", "The gap of a halide in r²SCAN+rVV10 is typically 25 to 35% too narrow, by our tests."], "caution": "Some of these results are doubtful; see the notes after them.", "structure": {"cell": {"a": 9.524, "c": 23.336}, "sites": [["Rb", "6c", 0, 0, 0.254], ["Rb", "18h", 0.1639, 0.8361, 0.5861], ["Br", "3a", 0, 0, 0], ["Br", "3b", 0, 0, 0.5], ["Br", "9d", 0.5, 0, 0.5], ["Cl", "9e", 0.5, 0, 0]], "relaxed_in": "r²SCAN+rVV10", "starting_structure": "a calculated one from the Alexandria database"}, "values": {"refractive_index_at_long_wavelengths": 1.58, "electronic_permittivity": 2.5, "refractive_index_at_589_nm": 1.6, "birefringence_at_long_wavelengths": 0.001, "birefringence_at_589_nm": 0.001, "abbe_number": 42, "onset_of_direct_absorption_at_1_per_μm_eV": 5.69, "onset_above_band_gap_eV": 0.03, "onset_of_direct_absorption_at_10_per_μm_eV": 6.58, "direct_absorption_at_589_nm_per_μm": 0, "efficiency_of_an_ideal_solar_cell_0.5_μm_thick_by_direct_absorption_percent": 0.0}, "ground_state": {"method": "r²SCAN+rVV10", "program": "dft", "energy_above_hull_meV_per_atom": 8, "magnetic_order": "none"}, "notes_on_the_results": {"notes": ["Every transition is moved up by 0.69 eV, which makes the least direct gap 5.66 eV, as in HSE06. That is also its band gap.", "The transition across r²SCAN+rVV10's least direct gap, at Γ, is allowed: its Kane energy 2|p|²/m is 3.47 eV, as a mean over polarisations (5.2 across c and 0.00 along c). That is summed over the 2 transitions within about 0.03 eV of the lowest. Another strong transition lies only 0.07 eV higher, and isn't counted.", "The polarisations' onsets lie close together: their spread, from where one reaches 1 per μm to where all do, is 0.06 eV.", "Up to 13 eV, the mean ε₂, smoothed by 0.1 eV, has peaks of 3.4 at 8.4 eV and 4.1 at 10.8 eV.", "Spin–orbit coupling, which is left out, narrows the least direct gap by 0.16 eV, and may move the onsets by as much."]}, "run_times": {"this_property": ["HSE06 single point (16 atoms, 2×2×2 k-mesh): 6 s on 16 vCPUs (AMD EPYC).", "r²SCAN+rVV10 single point with independent-particle optics (16 atoms, 3×3×3 k-mesh, 167 bands, k·p interpolation between the k-points): 1.7 min on 4 vCPUs (Intel Xeon).", "r²SCAN+rVV10 single point with independent-particle optics (16 atoms, 3×3×3 k-mesh, 1 k-point for the optics, 55 empty bands): 42 s on 4 vCPUs (Intel Xeon).", "Together these used 11 vCPU-minutes."]}}